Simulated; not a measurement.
{"formula": "CuV3O8", "space_group": "P-1", "property": "lattice thermal conductivity", "of": {"temperature_K": 300}, "method": {"name": "the phonons' Boltzmann equation with three-phonon, four-phonon and isotope scattering but none by spins, and wave-like tunnelling between branches, on forces from r²SCAN", "program": "The DFT code, phono3py 4.13 and FourPhonon 1.3, with our own scripts for the force constants", "known_error": "In our test of r²SCAN near 300 K on 44 crystals that are bonded in three dimensions, it lay typically 13% above single crystals' measured values and 50% above polycrystals', and one in ten was off by a factor of 2. None of those was a metal or a magnet, or held hydrogen."}, "notes": ["Those differ slightly, which adds to the error of any difference between the runs, and can by itself fail a check.", "The crystal is taken as perfectly ordered, and any mixing of its elements on one kind of site, as in a solid solution, would usually lower the conductivity, and greatly if their masses differ widely.", "The conductivity is a mean over directions, for the perfect lattice as it is at 0 K, whether or not that survives to this temperature.", "The force constants were fitted to the forces in 70 randomly displaced supercells, with Born charges found by perturbation theory with PBEsol+U, on the crystal as relaxed in that, with a U of 7 eV on Cu and 2.4 eV on V.", "The forces are those of the ferrimagnetic state that was calculated, at 0 K. Heat that the spins carry is left out, and so is their scattering of phonons. That scattering would lower the lattice's part, above all where the spins are disordered. In our test at 300 K, MnF₂, MnO and MnTe, and NiO and Fe₂O₃ with a U, came out at 0.7 to 1.4 times their measured conductivities, but Cr₂O₃ at 3.4 times.", "The strongest bonds set the cubic forces' share, which says little of a loosely held atom.", "The carriers' medians are weighted by the heat that each mode carries, and that of the free path needn't be the product of the other two. These medians follow whichever modes still carry the heat, so more scattering can raise them.", "The carriers' speed along a direction is only its part that way, and the figures that name no direction are of the mean.", "Branches are counted from the lowest at each wavevector.", "The phonons' mesh has 693 wavevectors, and a listed mode's share of the heat is that of all its equivalent wavevectors together. The modes nearest Γ also stand for the longer waves that the mesh misses, so their shares, and those of the lowest frequencies, depend on the mesh.", "Tunnelling between branches is in the conductivity, and is left out of the shares of the heat and of the medians.", "The grains' walls are taken to scatter every phonon. The values by axis within one grain have the bulk crystal's tunnelling.", "An element's sites are numbered in the order in which the structure lists them.", "The heat capacity and the diffusivity too are the vibrations' alone.", "Wavevectors q are in the reciprocal axes of the conventional cell.", "The remaining notes are on the crystal's structure and ground state.", "r²SCAN binds monovalent Cu in oxides too weakly against divalent Cu and the metal, by about 0.1 eV for each Cu atom in our test against measurement. So it makes Cu₂O unstable against CuO and Cu, though the real one is stable.", "r²SCAN can choose the wrong magnetic order, or give one to a crystal that really has none."], "caution": "The crystal's structure or ground state is in some doubt; see the notes after the results.", "structure": {"cell": {"a": 4.88, "b": 5.186, "c": 6.547, "alpha": 82.51, "beta": 88.49, "gamma": 66.7}, "sites": [["Cu", "1a", 0, 0, 0], ["V", "1b", 0, 0, 0.5], ["V", "2i", 0.3659, 0.3225, 0.7257], ["O", "2i", 0.2161, 0.2368, 0.9389], ["O", "2i", 0.2324, 0.2127, 0.5361], ["O", "2i", 0.2356, 0.8515, 0.2595], ["O", "2i", 0.2533, 0.6916, 0.6776]], "relaxed_in": "r²SCAN", "starting_structure": "a calculated one from the Open Quantum Materials Database"}, "values": {"conductivity_W_per_m_K": 7.0, "conductivity_by_axis_W_per_m_K": {"a": 8.0, "b": 6.6, "c": 5.4}, "principal_conductivities_W_per_m_K": [4.2, 8.1, 8.6], "isotopically_pure_conductivity_W_per_m_K": 7.0, "conductivity_in_100_nm_grains_W_per_m_K": 4.8, "conductivity_by_axis_within_one_100_nm_grain_W_per_m_K": {"a": 5.4, "b": 4.6, "c": 3.9}, "frequency_below_which_heat_is_carried_in_100_nm_grains_cm-1": {"50%": 84, "90%": 269}, "percent_of_heat_by_the_lowest_three_branches_in_100_nm_grains": 67, "lattice_thermal_diffusivity_mm2_per_s": 2.9, "isochoric_heat_capacity_MJ_per_m3_K": 2.43, "heat_carriers": {"median_free_path_nm": 33, "median_speed_km_per_s": 3.2, "median_lifetime_ps": 9.3, "percent_of_heat_capacity_that_carries_half_the_heat": 1.0}, "heat_carriers_along_the_best_direction": {"median_speed_km_per_s": 2.5, "median_lifetime_ps": 10, "percent_of_heat_capacity_that_carries_half_the_heat": 0.55}, "heat_carriers_along_the_worst_direction": {"median_speed_km_per_s": 1.8, "median_lifetime_ps": 6.7, "percent_of_heat_capacity_that_carries_half_the_heat": 1.1}, "frequency_below_which_heat_is_carried_cm-1": {"50%": 64, "90%": 217}, "percent_of_heat_by_frequency_cm-1": {"0 to 50": 36, "50 to 100": 35, "100 to 150": 12, "150 to 200": 5, "200 to 250": 3, "250 to 300": 3, "300 to 350": 2, "over 350": 4}, "percent_of_heat_by_branch": {"1": 25, "2": 27, "3": 25, "4": 3, "5": 3, "6": 2, "7 to 36": 14}, "modes_that_carry_the_most_heat": [{"branch": 3, "at": "q = (0, 0, 1/7)", "equivalent_wavevectors": 2, "frequency_cm-1": 42, "speed_km_per_s": 6.5, "lifetime_ps": 30, "percent_of_heat": 3.0}, {"branch": 3, "at": "q = (1/11, 0, 0)", "equivalent_wavevectors": 2, "frequency_cm-1": 43, "speed_km_per_s": 6.5, "lifetime_ps": 32, "percent_of_heat": 2.6}, {"branch": 2, "at": "q = (1/11, 0, 0)", "equivalent_wavevectors": 2, "frequency_cm-1": 24, "speed_km_per_s": 3.5, "lifetime_ps": 90, "percent_of_heat": 2.2}, {"branch": 3, "at": "q = (0, 1/9, 0)", "equivalent_wavevectors": 2, "frequency_cm-1": 54, "speed_km_per_s": 6.6, "lifetime_ps": 21, "percent_of_heat": 2.1}, {"branch": 3, "at": "q = (1/11, 1/9, 0)", "equivalent_wavevectors": 2, "frequency_cm-1": 50, "speed_km_per_s": 6.4, "lifetime_ps": 22, "percent_of_heat": 2.0}, {"branch": 2, "at": "q = (0, 0, 1/7)", "equivalent_wavevectors": 2, "frequency_cm-1": 27, "speed_km_per_s": 4.0, "lifetime_ps": 43, "percent_of_heat": 1.6}, {"branch": 1, "at": "q = (1/11, 1/9, 0)", "equivalent_wavevectors": 2, "frequency_cm-1": 24, "speed_km_per_s": 3.3, "lifetime_ps": 60, "percent_of_heat": 1.5}, {"branch": 2, "at": "q = (1/11, 1/9, 0)", "equivalent_wavevectors": 2, "frequency_cm-1": 29, "speed_km_per_s": 3.7, "lifetime_ps": 46, "percent_of_heat": 1.4}], "heat_capacity_weighted_anharmonic_linewidth_percent_of_frequency": 2.3, "cubic_forces_at_classical_thermal_displacements_percent_of_harmonic": 15, "four_phonon_percent_of_heat_carrying_phonons_scattering": 7, "tunnelling_percent_of_conductivity": 6}, "ground_state": {"method": "r²SCAN", "program": "dft", "energy_above_hull_meV_per_atom": 27, "magnetic_order": "ferrimagnetic"}, "notes_on_the_results": {"notes": ["The direction of the lowest principal value lies 33° from c.", "The conductivity would be 7% higher without four-phonon scattering, and 1% lower in the relaxation-time approximation.", "Our own correction for the longest sound waves, which phono3py's mesh samples poorly, gives 13% of the conductivity.", "Tunnelling isn't calculated again for the mean values without four-phonon scattering, with one isotope of each element and in grains, but is held at 0.42 W/(m K).", "By the fitted force constants, the lowest optical mode at Γ is 113 cm⁻¹, with 66% of its kinetic energy on Cu, 22% on O (12% on O4) and 13% on V; and the lowest mode of the waves that double the cell, at q = (0, 1/2, 0), is 40 cm⁻¹, with 39% of its kinetic energy on V (21% on V2 and 18% on V1), 32% on Cu and 28% on O (13% on O1 and 11% on O3). Under 40 cm⁻¹ the fit can be off by tens of cm⁻¹, and can hide a weak instability.", "A separate calculation of its harmonic spectrum, by frozen waves, found no imaginary mode at its own wavevectors.", "The remaining notes are on the crystal's structure and ground state.", "The crystal's relaxation began in space group C2/m with 12 atoms in the primitive cell, and didn't keep that symmetry.", "Without a U, the gap in r²SCAN of a compound with moments on an open d shell can be several times too narrow."]}, "run_times": {"this_property": ["Drawing of randomly displaced supercells: 3 s on 4 vCPUs (AMD EPYC).", "r²SCAN single point, 68 runs (spin-polarised): from 1.9 min (72 atoms, 24 k-points) to 6.5 min (120 atoms, 24 k-points) on 16 vCPUs (AMD EPYC), summing to 4.5 h.", "r²SCAN single point, 2 runs (120 atoms, 48 k-points, spin-polarised): 5.5 to 6.0 min each on 32 vCPUs (AMD EPYC).", "r²SCAN single point, 4 runs (spin-polarised): from 23 min (96 atoms, 20 k-points) to 37 min (120 atoms, 24 k-points) on 16 vCPUs (AMD EPYC), summing to 1.9 h.", "PBEsol+U single point, 5 runs (spin-polarised): from 9 s (24 atoms, 36 k-points) to 29 s (24 atoms, 144 k-points) on 16 vCPUs (AMD EPYC), summing to 90 s.", "PBEsol+U single point, 2 runs (24 atoms, 18 k-points, spin-polarised, light settings): 8 to 9 s each on 4 vCPUs (AMD EPYC).", "PBEsol+U search for the lowest filling of the orbitals, 2 runs (24 atoms, 12 k-points, spin-polarised, light settings): 8 to 75 s each on 4 vCPUs (AMD EPYC).", "PBEsol+U relaxation (24 atoms, 72 k-points, spin-polarised, 6 steps): 55 s on 16 vCPUs (AMD EPYC).", "PBEsol+U single point with band energies, 3 runs (12 atoms, 252 k-points, spin-polarised): from 12 s (bands at 15 k-points) to 30 s (bands at 396 k-points) on 16 vCPUs (AMD EPYC), summing to 56 s.", "PBEsol+U DFPT permittivity and Born charges with their ground state (12 atoms, 168 k-points, 192-point k-mesh for the field's response in a reduced basis, 576-point k-mesh for the sum of the electric susceptibility, spin-polarised): 5.1 min on 16 vCPUs (AMD EPYC).", "phono3py and FourPhonon, phonon Boltzmann transport with three-phonon scattering and randomly sampled four-phonon processes, after a fit of force constants to given forces (12 atoms, 693 three-phonon q-points): 9.7 min on 16 vCPUs (AMD EPYC).", "Together these used 114 vCPU-hours."]}}